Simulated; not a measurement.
{"material": "amorphous SiO₂/largely crystalline HfO₂ with an oxide layer of 75% B and 25% Tm", "family": "dipole layers between amorphous silica and largely crystalline hafnia", "design": {"dopant": "Tm", "codopant": "B", "share": 75}, "added_cations_1e14_per_cm2": {"B": 5.44, "Tm": 1.81}, "method": "Learned potentials made this structure. NEP89 quenched the two films, and PET-MAD relaxed them, and then, with every mass set to 25 u, melted the middle of the stack at 5000 K, held it at 3200 K for 4.5 ps, cooled it to 1400 K in 9 ps and then to 100 K, and relaxed it. r²SCAN in our DFT code at 500 eV (PAW, Γ point, dipole correction) then relaxed it for up to 12 steps, towards 0.12 eV/Å. Atoms tagged 0 stayed where the potentials put them, and those tagged 2 moved as one body. The undoped stacks' and crystalline oxides' values were calculated beforehand in our DFT code, with the same PAW files. A threshold shift is the vacuum step of a blank, which is the same stack with a layer of HfO₂, less this stack's. The learned potential is poor for open 4f shells, so it melted Lu in place of Tm, and only the DFT relaxation tells the two apart. There Tm is trivalent, with its 4f electrons held in the core, so their levels are left out of the gap.", "check_against_measurements": "This method missed its check: for six elements, differences between mean shifts were 0.32 V off, where 0.25 was allowed and predicting no change gives 0.44. That supports a large change's direction, and not its size. The other quantities are unchecked. No measured shift was compared for B. No measured shift was compared for Tm.", "limits": "There is no silicon channel, gate metal or fixed charge, and the layer was put at the interface by hand. The potentials have no explicit long-range electrostatics. PET-MAD's energies favour large dipoles more than r²SCAN's do, so it probably exaggerates differences between layers. The slab's free faces can set its gap. The melt's height is fixed by an assumed volume for each oxide, which the added thickness mostly repeats.", "note": "This is one small glass. Its step scatters from glass to glass by 0.6 to 1.2 V, depending on the layer, so only the mean of many is a prediction. A state's shares are as our DFT code divides it among the atoms, and another division would give other shares.", "caution": "Some of these results are doubtful; see the notes after them.", "zero_of_the_shifts": "The blank only adds HfO₂ to HfO₂, which should shift nothing, yet its vacuum step lies 0.26 ± 0.05 V from that of the stack with no layer, for an unknown cause. So the zero of these shifts is unsure by about that much, and those from the blank were mostly more negative than the measured ones. This layer's mean shift is negative from the blank and positive from the stack with no layer, so the calculation doesn't show which way it moves a threshold.", "threshold_shift_of_all_cells_V": {"mean": -0.228, "standard_error": 0.086, "cells": 127, "mean_from_the_stack_with_no_layer": 0.036}, "r2SCAN": {"vacuum_step_hafnia_less_silica_eV": -0.827, "slab_gap_eV": 4.272, "highest_filled_state_shares": {"O": 0.93, "Si": 0.0, "Hf": 0.04, "Tm": 0.02, "B": 0.01}, "lowest_empty_state_shares": {"O": 0.4, "Si": 0.0, "Hf": 0.59, "Tm": 0.0, "B": 0.0}, "threshold_shift_V": -0.863, "largest_force_left_eV_per_angstrom": 0.127, "dopants": {"B": {"effective_coordination_number": 2.93, "oxygen_bond_angstrom": 1.373, "share_of_its_oxygens_on_Si": 0.14, "share_of_its_oxygens_on_Hf": 0.36}, "Tm": {"effective_coordination_number": 4.22, "oxygen_bond_angstrom": 2.157, "share_of_its_oxygens_on_Si": 0.0, "share_of_its_oxygens_on_Hf": 0.56}}, "Si_O_Si_bridges": 47, "oxygens_on_one_Si": 2, "O_O_bonds": 0}, "structure_from_the_learned_potentials": {"cell_angstrom": [10.5, 10.5, 29.0], "elements": "O O O O O O O O O Si O O Si Si O Si Si Si O O O O O O O Si O O O O O Si O O O O O O O O O O Si Si Si O Si O O O Si O O O Si Si O O Si Si Si O Si O Si Si O O Si O Si Si O Hf O O O O O O O Hf Hf O O O Hf Hf O Hf O O O Hf Hf O Hf O O O Hf O O O O O O Hf O O O O Hf O O Hf O Hf Hf O O O O Hf O Hf O O O O O Hf O Hf Hf O Hf Hf O Hf O Hf O O O O Tm O B B O O O O O O B O O Tm B B B O", "tags": "10010001001010111010110111011000110111100011001000000010111011111011000022212112122111212112221111111212121121222111112212211211122222122122212211111111111111111111", "positions_angstrom": [[2.338, 2.608, 10.287], [7.977, 2.748, 6.98], [0.426, 9.484, 7.562], [1.652, 10.434, 15.222], [2.584, 2.646, 5.852], [4.185, 0.449, 6.314], [9.515, 9.741, 5.376], [1.626, 5.878, 9.98], [2.039, 4.202, 7.879], [7.746, 1.691, 8.176], [10.375, 9.904, 12.371], [6.371, 1.012, 7.719], [2.476, 1.132, 9.598], [0.568, 9.525, 5.936], [5.763, 4.255, 12.869], [5.285, 4.96, 9.724], [1.494, 6.013, 11.589], [9.56, 9.828, 8.35], [6.261, 10.152, 10.394], [1.297, 8.131, 5.438], [8.583, 6.119, 10.235], [3.898, 0.416, 9.872], [8.597, 4.931, 5.738], [8.479, 8.219, 11.911], [7.438, 2.036, 9.741], [2.164, 2.973, 11.882], [0.085, 3.268, 6.35], [9.524, 5.661, 19.375], [5.824, 5.99, 10.845], [8.351, 9.051, 7.595], [9.152, 0.88, 8.18], [5.559, 10.349, 6.972], [3.602, 2.687, 12.607], [10.464, 6.43, 12.023], [2.138, 6.81, 7.614], [1.412, 0.226, 10.438], [9.556, 9.385, 9.886], [6.011, 1.8, 11.963], [1.753, 4.507, 12.154], [9.245, 4.48, 8.322], [2.243, 1.184, 8.005], [7.773, 6.522, 7.69], [8.87, 6.661, 11.724], [4.121, 7.809, 12.054], [9.147, 3.828, 6.814], [1.614, 5.299, 5.556], [5.053, 3.084, 12.007], [8.038, 7.598, 5.353], [1.598, 0.23, 5.603], [6.657, 4.666, 8.949], [1.607, 3.85, 6.36], [4.051, 5.562, 8.872], [10.165, 6.702, 6.718], [6.602, 9.758, 5.832], [6.948, 1.016, 10.921], [1.216, 6.734, 6.279], [1.079, 1.901, 12.449], [5.093, 6.845, 12.984], [4.876, 9.62, 9.758], [2.69, 1.112, 6.435], [6.148, 5.76, 12.426], [2.628, 7.092, 12.114], [9.116, 9.613, 11.426], [4.319, 8.267, 10.482], [1.136, 0.317, 12.045], [8.066, 5.465, 8.87], [4.815, 3.618, 10.488], [8.244, 0.44, 11.666], [8.619, 6.443, 6.317], [5.19, 9.317, 8.203], [2.451, 5.576, 8.627], [8.099, 9.102, 5.983], [5.574, 3.967, 21.83], [4.104, 7.468, 23.217], [2.808, 2.221, 23.592], [4.555, 7.549, 17.97], [5.251, 9.217, 23.643], [7.017, 5.745, 19.973], [4.453, 3.978, 17.916], [8.103, 3.969, 21.64], [1.561, 5.284, 16.293], [6.69, 5.717, 22.121], [1.44, 2.22, 22.117], [1.701, 2.179, 20.013], [6.969, 9.199, 20.003], [6.209, 5.943, 16.232], [1.441, 9.219, 22.115], [0.381, 2.103, 18.455], [0.002, 2.217, 23.644], [3.153, 0.487, 19.552], [1.718, 7.632, 17.965], [2.809, 9.222, 23.59], [2.807, 5.723, 23.591], [4.104, 0.467, 23.22], [8.336, 3.971, 19.554], [8.227, 3.235, 15.702], [3.139, 4.02, 19.504], [4.438, 0.427, 17.81], [9.773, 0.445, 18.007], [6.981, 3.98, 18.13], [5.682, 5.683, 18.078], [2.854, 7.469, 21.633], [1.699, 9.294, 19.95], [5.249, 5.717, 23.643], [1.805, 0.559, 17.953], [8.058, 5.72, 23.596], [6.98, 2.218, 19.983], [5.768, 2.286, 18.225], [0.324, 3.97, 21.831], [4.266, 9.269, 19.786], [0.325, 7.47, 21.83], [0.002, 9.219, 23.643], [9.355, 7.469, 23.223], [9.498, 2.218, 19.883], [1.696, 3.724, 17.986], [0.486, 5.981, 17.872], [6.927, 0.457, 18.142], [0.428, 9.262, 18.345], [4.103, 3.967, 23.221], [8.104, 0.469, 21.638], [1.695, 5.736, 19.761], [8.06, 2.221, 23.598], [8.105, 7.468, 21.638], [5.723, 9.229, 18.359], [7.305, 9.129, 15.8], [6.691, 2.219, 22.123], [4.231, 2.21, 19.69], [7.092, 7.553, 18.069], [9.514, 9.158, 19.784], [2.854, 0.469, 21.634], [5.576, 0.469, 21.83], [9.356, 0.468, 23.221], [0.325, 0.469, 21.826], [1.439, 5.721, 22.117], [3.136, 7.448, 19.462], [5.25, 2.218, 23.647], [6.692, 9.219, 22.12], [8.326, 0.448, 19.548], [5.578, 7.468, 21.829], [9.354, 3.968, 23.224], [8.06, 9.221, 23.595], [8.409, 7.401, 19.55], [2.851, 3.969, 21.636], [0.001, 5.719, 23.645], [9.23, 5.374, 16.397], [9.553, 3.484, 17.688], [3.106, 1.118, 16.23], [4.222, 5.732, 19.728], [7.108, 10.269, 15.116], [7.343, 2.141, 15.727], [4.58, 9.203, 12.726], [7.826, 0.935, 15.281], [3.874, 10.238, 14.672], [9.724, 7.664, 17.686], [6.167, 10.286, 14.092], [7.749, 5.98, 12.734], [1.935, 4.022, 16.56], [2.308, 10.124, 12.899], [6.068, 2.241, 16.203], [7.848, 7.099, 16.112], [4.929, 9.88, 13.83], [8.936, 4.042, 16.531], [2.493, 10.185, 14.238], [2.337, 2.994, 15.825]]}, "structure_after_r2SCAN": {"cell_angstrom": [10.5, 10.5, 29.0], "elements": "O O O O O O O O O Si O O Si Si O Si Si Si O O O O O O O Si O O O O O Si O O O O O O O O O O Si Si Si O Si O O O Si O O O Si Si O O Si Si Si O Si O Si Si O O Si O Si Si O Hf O O O O O O O Hf Hf O O O Hf Hf O Hf O O O Hf Hf O Hf O O O Hf O O O O O O Hf O O O O Hf O O Hf O Hf Hf O O O O Hf O Hf O O O O O Hf O Hf Hf O Hf Hf O Hf O Hf O O O O Tm O B B O O O O O O B O O Tm B B B O", "tags": "10010001001010111010110111011000110111100011001000000010111011111011000022212112122111212112221111111212121121222111112212211211122222122122212211111111111111111111", "positions_angstrom": [[2.368, 2.66, 10.25], [7.977, 2.748, 6.98], [0.426, 9.484, 7.562], [1.674, 11.048, 15.41], [2.584, 2.646, 5.852], [4.185, 0.449, 6.314], [9.515, 9.741, 5.376], [1.648, 5.91, 9.982], [2.039, 4.202, 7.879], [7.746, 1.691, 8.176], [10.438, 9.938, 12.369], [6.371, 1.012, 7.719], [2.526, 1.169, 9.601], [0.568, 9.525, 5.936], [5.746, 4.301, 12.863], [5.285, 4.967, 9.72], [1.54, 6.07, 11.591], [9.56, 9.828, 8.35], [6.33, 10.195, 10.378], [1.297, 8.131, 5.438], [8.615, 6.16, 10.202], [3.984, 0.509, 9.826], [8.597, 4.931, 5.738], [8.526, 8.247, 11.905], [7.462, 2.065, 9.739], [2.178, 3.034, 11.84], [0.085, 3.268, 6.35], [9.301, 6.104, 19.8], [5.796, 6.017, 10.83], [8.351, 9.051, 7.595], [9.152, 0.88, 8.18], [5.559, 10.349, 6.972], [3.605, 2.702, 12.582], [10.501, 6.469, 12.003], [2.138, 6.81, 7.614], [1.546, 0.246, 10.523], [9.603, 9.412, 9.891], [6.05, 1.825, 11.986], [1.827, 4.571, 12.146], [9.245, 4.48, 8.322], [2.243, 1.184, 8.005], [7.773, 6.522, 7.69], [8.908, 6.686, 11.698], [4.144, 7.894, 12.178], [9.147, 3.828, 6.814], [1.614, 5.299, 5.556], [5.069, 3.1, 12.008], [8.038, 7.598, 5.353], [1.598, 0.23, 5.603], [6.657, 4.666, 8.949], [1.607, 3.85, 6.36], [4.051, 5.562, 8.872], [10.165, 6.702, 6.718], [6.602, 9.758, 5.832], [6.999, 1.056, 10.936], [1.216, 6.734, 6.279], [1.02, 2.029, 12.375], [5.2, 6.928, 12.996], [4.928, 9.687, 9.767], [2.69, 1.112, 6.435], [6.174, 5.793, 12.396], [2.674, 7.132, 12.133], [9.171, 9.645, 11.434], [4.385, 8.426, 10.637], [1.166, 0.421, 12.107], [8.066, 5.465, 8.87], [4.842, 3.62, 10.487], [8.296, 0.473, 11.681], [8.619, 6.443, 6.317], [5.19, 9.317, 8.203], [2.451, 5.576, 8.627], [8.099, 9.102, 5.983], [5.371, 4.45, 22.291], [3.902, 7.95, 23.678], [2.606, 2.703, 24.054], [4.35, 8.021, 18.446], [5.048, 9.7, 24.104], [6.808, 6.203, 20.448], [4.175, 4.459, 18.414], [7.901, 4.452, 22.101], [1.196, 5.747, 16.69], [6.488, 6.2, 22.582], [1.237, 2.703, 22.579], [1.475, 2.661, 20.438], [6.781, 9.669, 20.414], [5.897, 6.411, 16.713], [1.239, 9.702, 22.576], [0.166, 2.572, 18.858], [-0.2, 2.7, 24.105], [2.929, 0.943, 19.981], [1.519, 8.102, 18.441], [2.607, 9.705, 24.051], [2.605, 6.206, 24.052], [3.902, 0.95, 23.681], [8.105, 4.422, 20.002], [7.764, 3.557, 16.209], [2.877, 4.506, 19.978], [4.225, 0.897, 18.276], [9.558, 0.894, 18.466], [6.717, 4.437, 18.592], [5.43, 6.154, 18.595], [2.652, 7.952, 22.094], [1.494, 9.79, 20.403], [5.046, 6.199, 24.104], [1.61, 1.039, 18.332], [7.856, 6.203, 24.058], [6.772, 2.717, 20.47], [5.498, 2.758, 18.76], [0.121, 4.453, 22.292], [4.064, 9.759, 20.214], [0.122, 7.952, 22.291], [-0.2, 9.702, 24.104], [9.152, 7.952, 23.684], [9.306, 2.691, 20.317], [1.381, 4.311, 18.47], [0.3, 6.462, 18.375], [6.726, 1.016, 18.633], [0.215, 9.728, 18.813], [3.9, 4.449, 23.682], [7.902, 0.952, 22.099], [1.469, 6.231, 20.244], [7.858, 2.704, 24.059], [7.903, 7.951, 22.1], [5.567, 9.71, 18.72], [6.539, 9.666, 16.647], [6.489, 2.702, 22.584], [4.003, 2.681, 20.18], [6.882, 7.938, 18.552], [9.32, 9.615, 20.252], [2.651, 0.952, 22.095], [5.374, 0.952, 22.292], [9.154, 0.95, 23.682], [0.123, 0.952, 22.288], [1.237, 6.203, 22.578], [2.955, 7.966, 19.935], [5.048, 2.701, 24.108], [6.49, 9.701, 22.581], [8.128, 0.928, 20.017], [5.376, 7.951, 22.291], [9.152, 4.451, 23.685], [7.857, 9.704, 24.057], [8.203, 7.863, 20.019], [2.649, 4.452, 22.097], [-0.201, 6.202, 24.106], [8.759, 5.748, 16.799], [9.241, 3.866, 18.078], [3.081, 1.633, 16.57], [3.99, 6.216, 20.217], [6.614, 10.574, 15.629], [6.834, 2.526, 16.19], [4.384, 9.216, 13.053], [7.211, 1.306, 15.658], [3.879, 10.629, 14.86], [9.509, 8.127, 18.13], [6.133, 10.124, 14.384], [7.781, 5.961, 12.652], [1.62, 4.514, 17.025], [2.265, 10.408, 13.142], [5.55, 2.649, 16.669], [7.522, 7.534, 16.582], [4.828, 9.964, 14.083], [8.519, 4.416, 16.981], [2.498, 10.656, 14.456], [2.064, 3.446, 16.376]]}, "notes_on_the_results": {"known_limit": "Where our DFT code holds a lanthanide's 4f shell in the core, it uses pslibrary's PAW files with an added f projector. That projector was set by agreement with VASP, so a repeat in VASP isn't wholly independent. "}, "run_times": ["melt and quench of 2 cells with the learned potential PET-MAD, 64 runs (164 atoms): 2,099 to 4,952 s each on 4 vCPUs (AMD EPYC, Intel Xeon).", "r²SCAN relaxation in our DFT code, 128 runs (164 atoms): 104 to 811 s each on 16 vCPUs (AMD EPYC, Intel Xeon).", "HSE06 single point in our DFT code, 4 runs (164 atoms): 453 to 1,046 s each on 16 vCPUs (AMD EPYC, Intel Xeon)."]}